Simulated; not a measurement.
{"formula": "Y5SiS5", "space_group": "C2/m", "property": "optical response and colour of a metal", "method": {"name": "r²SCAN", "program": "dft", "known_error": "In our tests on 21 metals, its reflectance near 633 nm missed the measured one by 4 percentage points in the median, but by 19 to 28 in copper, TiN and AuAl₂, and in an earlier test by 38 in VN."}, "notes": ["The spectrum is that of independent particles, without local fields or spin–orbit coupling. The free electrons' damping isn't calculated, but taken as 0.1 eV. The transitions between bands are smeared by 0.1 eV, and their lifetimes, which would smooth peaks and dips, are left out.", "A reflectance is a flat surface's at normal incidence, and the colour is that of its mirror reflection in daylight. They and ε are means over polarisations. The film is free-standing and has that mean ε, and the sunlight is AM1.5G. The sphere is far smaller than the wavelength, and a value for a range is a mean over photon energy. The dip is the lowest clear local minimum from 390 to 750 nm, and its place is only rough.", "The lowest plasmon is taken as the first energy at which ε₁ rises through zero with an ε₂ under 2, or under 5 if that zero is sharp. The strongest peak of energy loss can lie far higher."], "values": {"unscreened_plasma_energy_of_free_electrons_eV": 2.95, "least_unscreened_plasma_energy_over_polarisations_eV": 2.58, "polarisation_of_plasmon_and_onset": "in the direction in which the crystal conducts best", "lowest_plasmon_eV": 1.12, "interband_onset_eV": null, "width_of_clear_window_above_plasmon_eV": 0.2, "reflectance_percent": {"450 nm": 20, "550 nm": 22, "633 nm": 27, "650 nm": 27}, "permittivity_at_633_nm": {"ε1": 5.3, "ε2": 5.8}, "dip_in_reflectance": {"wavelength_nm": 470, "reflectance_percent": 19}, "interband_ε2": {"0.5 eV": 2.6, "0.75 eV": 0.87, "1 eV": 2.2, "1.25 eV": 2.2, "1.5 eV": 3.1, "2 eV": 5.7, "3 eV": 3.4, "5 eV": 5.6}, "colour_CIELAB": {"L*": 55, "a*": 5, "b*": 5, "C*": 7}, "sunlight_absorbed_by_an_opaque_piece_percent": 71, "daylight_through_a_10_nm_film_percent": 63, "width_of_hyperbolic_range_eV": 0.14, "absorption_of_a_small_sphere_in_water_um2_per_um3": {"400 to 700 nm": 11, "700 to 1350 nm": 10}, "mean_interband_ε2_from_800_to_2500_nm": 2.0}, "structure": {"cell": {"a": 12.565, "b": 5.574, "c": 7.925, "beta": 108.39}, "sites": [["Y", "2a", 0, 0, 0], ["Y", "4i", 0.3356, 0, 0.6643], ["Y", "4i", 0.3401, 0, 0.1753], ["Si", "2b", 0, 0.5, 0], ["S", "2d", 0, 0.5, 0.5], ["S", "4i", 0.1722, 0, 0.333], ["S", "4i", 0.173, 0, 0.8418]], "relaxed_in": "r²SCAN", "starting_structure": "a calculated one from the Alexandria database"}, "ground_state": {"method": "r²SCAN", "program": "dft", "energy_above_hull_meV_per_atom": 0, "magnetic_order": "none"}, "notes_on_the_results": {"notes": ["The free electrons' plasma energy is 2.95 eV (3.3 along b, 2.9 at 52° from c and 2.6 at 33° from a). The plasmon is given for light polarised in the direction in which the crystal conducts best. With the transitions between bands, the lowest plasmon lies at 1.12 eV, where that polarisation's ε₁ rises through zero and ε₂, with the free electrons' part, is 1.1.", "Up to 8 eV, the mean ε₂ of the transitions between bands has local peaks of 5.7 at 2.0 eV, 7.0 at 4.4 eV and 6.9 at 5.7 eV. For light polarised in the direction in which the crystal conducts best, the ε₂ of the transitions between bands is already over 1 at 0.3 eV, the lowest energy that is looked at, so no onset is given. But it falls under 1 higher up. Counting only energies below 5 eV, it stays there longest from 0.72 eV, and that stretch ends at 1.32 eV. It stays under 1 from the plasmon up to 1.32 eV, which is a clear window of 0.20 eV.", "At 633 nm, by axis, ε is 3.3 + 4.5i along b, 6.1 + 8.1i along c and 6.6 + 4.7i perpendicular to the bc plane. Depending on the polarisation, the reflectance runs from 22 to 32%, a contrast of 10 points.", "Between 0.5 and 5 eV, a small sphere of it in water absorbs with its most prominent peak at 0.97 eV, where its cross-section for each volume is 34 μm² per μm³ and ε is −3.7 + 1.6i for the polarisation that absorbs most. The sphere's plasmon needs ε₁ near −3.5 and a small ε₂.", "From 0.84 eV to 0.98 eV the crystal is hyperbolic: ε₁ is negative for one polarisation and positive for another, and in both larger in size than ε₂. The loss matters least at 0.88 eV, where ε is −6.6 + 2.1i along b and 4.2 + 3.6i at 35° from c. Its lower end is set by the positive ε₁, and just beyond it ε is 2.8 + 2.9i at 35° from c. Its upper end is set by the positive ε₁, and just beyond it ε is 5.5 + 5.7i at 35° from c."]}, "run_times": {"this_property": ["r²SCAN single point with independent-particle optics (11 atoms, 240 k-points, 99 empty bands): 30 min on 16 vCPUs (AMD EPYC)."]}}